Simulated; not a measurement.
{"formula": "Sr3CoRhO6", "space_group": "C2/c", "property": "Bader charges", "method": {"name": "r²SCAN+U (U = 2.3 eV on Co), with Bader's analysis of the density", "program": "our DFT code", "known_error": "In our tests on over 100 crystals, our DFT code's and VASP's mean charges of an element differed by 0.01 e in the median, and by about 0.3 e at most, in perchlorates, where our DFT code's match a calculation with all the electrons."}, "notes": ["A Bader charge is not an oxidation state: in a salt it's usually smaller, and in an alloy it also counts how the atoms share the space.", "Our own script averages the atoms' charges, and gives any maximum of the density on a bond between two like atoms of a non-metal or metalloid to those atoms.", "The remaining notes are on the crystal's structure and ground state.", "r²SCAN+U can choose the wrong magnetic order, or give one to a crystal that really has none.", "With a U, an order of the d orbitals can distort a crystal far more than it really does."], "caution": "The crystal's structure or ground state is in some doubt; see the notes after the results.", "structure": {"cell": {"a": 9.311, "b": 9.628, "c": 6.588, "beta": 93.9}, "sites": [["Sr", "4e", 0, 0.1147, 0.25], ["Sr", "8f", 0.1829, 0.4318, 0.3819], ["Co", "4e", 0, 0.7439, 0.25], ["Rh", "4c", 0.25, 0.25, 0], ["O", "8f", 0.0572, 0.3463, 0.0296], ["O", "8f", 0.1275, 0.0885, 0.908], ["O", "8f", 0.2295, 0.3169, 0.714]], "relaxed_in": "r²SCAN+U (U = 2.3 eV on Co)", "starting_structure": "a guess, made by putting other elements into another crystal's structure, and relaxing or resizing it with learned potentials"}, "values": {"mean_charges_e": {"Sr": 1.59, "Co": 1.32, "Rh": 1.49, "O": -1.26}, "mean_basin_volumes_Å3": {"Sr": 15.8, "Co": 10.9, "Rh": 10.4, "O": 13.1}}, "ground_state": {"method": "r²SCAN+U", "program": "our DFT code", "energy_above_hull_meV_per_atom": 0, "magnetic_order": "ferromagnetic", "kind_of_order_is_decided_in_this_method": false}, "notes_on_the_results": {"notes": ["The remaining notes are on the crystal's structure and ground state.", "The crystal's relaxation began in space group R-3c with 22 atoms in the primitive cell, and didn't keep that symmetry.", "The magnetic order is undecided, since the lowest states are too close to rank with confidence.", "The crystal has moments on Rh, which has no U, and in our tests on such compounds the gap in r²SCAN+U was typically a third of HSE06's.", "The ground state leaves out spin–orbit coupling, which is strong on Rh, and can change or remove the moments, and with them the order and any gap."]}, "run_times": {"this_property": ["Our DFT code, r²SCAN+U single point with Bader charges (22 atoms, 384 k-points, spin-polarised): 3.0 min on 16 vCPUs (AMD EPYC)."]}}